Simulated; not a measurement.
{"step": "CHCHCO* + O* → CCHCO* + OH*", "face": "Rh(111)", "about": "Part of a network of reactions for the thermal atomic layer deposition of Rh on itself. The slab was cut from the crystal at rev-vdW-DF2's lattice (a = 3.811 Å), and is 6.6 Å thick, with its lowest 50% of atoms held. In rev-vdW-DF2's tests of this slab with Cl, CO and an adatom, a finer k-mesh than the energies' moved an energy of adsorption by up to 0.01 eV (0.6%), a wider cell (where the site was the same) by 0.04 eV (2.1%), and more held layers by 0.06 eV (3.0%), where the percentages are of those energies' mean size. The clean slab has no moment in rev-vdW-DF2, but r²SCAN+rVV10 has a magnetic state that is 3 meV an atom lower, which isn't used.", "method": "Plane-wave PAW DFT in our DFT code. rev-vdW-DF2 made the structures and vibrations, from starts that learned potentials proposed, and r²SCAN+rVV10, optB88-vdW and RPBE are single points on those structures. optB88-vdW is close kin to rev-vdW-DF2, so their agreement shows little, and RPBE has no dispersion, so it binds large fragments too weakly. A star marks what is adsorbed. Each fragment is alone in its cell on a clean face, where a film that grows is crowded and rough. Energies are electronic, with no zero-point energy unless they say so. The slab is Rh64, with its lowest 32 atoms held, in a cell of 1.01 nm² by 22.5 Å, with a dipole correction. Its k-mesh is 2×2 shifted for structures and 3×3 shifted for energies, which are extrapolated from a Gaussian smearing of 0.2 eV. Each energy had a search for lower electronic states. rev-vdW-DF2's also tested for a magnet, and the other methods have spin only where it found one. Wavenumbers are with the slab held still, so by the reduced mass the stretch of a bond to one of its atoms is too low, by up to about half where that atom is much the lighter. Reactants and products are each at their lowest found, and apart, from runs that aren't among those timed here. Atoms count as bonded within 1.22 times the sum of their covalent radii plus 0.1 Å, and hollows of different stacking aren't told apart.", "search": "The learned potential PET-MAD began 18 scans and 40 guesses with the bonds half made, and refined the lowest, which it also tried at 24 other places. Another learned potential climbed from 32 copies of the lowest tops. DFT tried 4 of the lowest paths, and a lower one may exist. Moves between sites and conformers are taken to be faster than the step. One calculator jumped between all these structures, which is the likely cause of any warning on its trajectory's energy.", "known_errors": ["Against 15 barriers of small molecules on Ru, Rh, Ir and NiAl, derived from measurements (three are those of functionals that match molecular beams, one of them RPBE), the mean absolute error was 0.41 eV (46% of the mean size) in rev-vdW-DF2, 0.50 (55%) in r²SCAN+rVV10, 0.35 (39%) in optB88-vdW and 0.16 (18%) in RPBE. On average rev-vdW-DF2 put the 7 from the gas 0.56 eV (77%) too low, the 5 splittings on the surface 0.29 eV (31%) too low and the 3 recombinations 0.28 eV (22%) too high. In rev-vdW-DF2, 29 differences between them of over 0.2 eV (0.87 on average) were 58% off, and 86% had the right sign. So rev-vdW-DF2 missed our pass mark (0.2 eV and 25%, with differences under 50% off and 85% right in sign). RPBE met it. Trends between faces are barely tested. No measured case had a halogen, a precursor or a large ligand, or was on Mo or a silicide.", "A random 162 steps were searched again on PET-MAD alone, about three times as hard and from another seed. In rev-vdW-DF2 its top was over 0.1 eV lower (about 14% of a typical barrier) in 24, and that much higher in 11. Only 10 of the lower ones were converged saddles that lead to the products, and those were at most 0.5 eV lower.", "As a test of the program alone, VASP made r²SCAN+rVV10 single points on the same structures for 1099 steps of smaller fragments without spin. Its barriers differed from our DFT code's by a mean 0.004 eV (0.6% of their mean size), and by at most 0.03."], "outcome": "The top is a saddle that was converged on DFT's forces, with a negative curvature along its mode. DFT relaxations from its two sides gave the structures before and after it. Those could stop at 0.05 eV/Å, so either may be a shelf and no true minimum.", "top_above_the_reactants_eV": {"rev-vdW-DF2": 1.35, "r²SCAN+rVV10": 1.42, "optB88-vdW": 1.41, "RPBE": 1.4, "range": "0.07 eV, 5% of their mean size (0.07 eV without RPBE)"}, "reaction_energy_eV": {"rev-vdW-DF2": 0.24, "r²SCAN+rVV10": 0.2, "optB88-vdW": 0.29, "RPBE": 0.31, "range": "0.11 eV, 42% of their mean size (0.09 eV without RPBE)", "signs": "agree"}, "rates": {"about": "By transition-state theory, at kT/h over the highest in free energy of the top and the two sides, with no tunnelling, diffusion or count of equivalent paths. Where two fragments meet, a constant is per site, and is to be multiplied by both coverages. The adsorbate's atoms vibrate harmonically on a rigid slab, with imaginary modes and those under 50 cm⁻¹ raised to that, which understates the entropy of what is loosely bound.", "°C": [200, 300, 400], "forward": {"rev-vdW-DF2_zero_point_change_to_the_top_eV": -0.16, "rev-vdW-DF2_prefactor_over_the_top_at_300_°C_per_s": "9.0e+12", "log10_rate_constant_per_s": {"rev-vdW-DF2": [0.2, 2.5, 4.1], "r²SCAN+rVV10": [-0.6, 1.8, 3.5], "optB88-vdW": [-0.5, 1.9, 3.6], "RPBE": [-0.3, 2.1, 3.7], "range": [0.8, 0.7, 0.6], "range_without_RPBE": [0.8, 0.7, 0.6]}}, "backward": {"rev-vdW-DF2_zero_point_change_to_the_top_eV": -0.14, "rev-vdW-DF2_prefactor_over_the_top_at_300_°C_per_s": "5.6e+12", "log10_rate_constant_per_s": {"rev-vdW-DF2": [2.4, 4.3, 5.5], "r²SCAN+rVV10": [1.1, 3.2, 4.6], "optB88-vdW": [2.3, 4.1, 5.4], "RPBE": [2.7, 4.4, 5.7], "range": [1.6, 1.2, 1.1], "range_without_RPBE": [1.3, 1.1, 0.9]}}}, "in_rev-vdW-DF2": {"apart": {"CHCHCO*": "C to 3 Rh (×2); C to 1 Rh; O to 1 Rh", "O*": "O to 3 Rh", "CCHCO*": "C to 3 Rh (×2); C to 1 Rh; O to 1 Rh", "OH*": "O to 3 Rh"}, "along_the_path": {"before": {"eV_against_the_top_on_the_structures_mesh": -1.29, "parting_C1–H2_Å": 1.1, "forming_H2–O7_Å": 2.35, "bonded": "C to 2 Rh; C to 1 Rh; C to 3 Rh; O to 1 Rh; O to 3 Rh"}, "top": {"eV_against_the_top_on_the_structures_mesh": 0.0, "parting_C1–H2_Å": 1.45, "forming_H2–O7_Å": 1.24, "bonded": "C to 3 Rh (×2); C to 1 Rh; O to 1 Rh; O to 3 Rh"}, "after": {"eV_against_the_top_on_the_structures_mesh": -0.88, "parting_C1–H2_Å": 3.3, "forming_H2–O7_Å": 0.97, "bonded": "C to 3 Rh (×2); C to 1 Rh; O to 1 Rh; O to 3 Rh"}}, "at_the_top": {"bonds_to_the_slab_Å": {"C1–Rh(s)": [1.95, 2.23, 2.26], "C3–Rh(s)": [2.18], "C5–Rh(s)": [2.04, 2.24, 2.47], "O6–Rh(s)": [2.15], "O7–Rh(s)": [2.02, 2.13, 2.28]}, "own_bonds_Å": {"C1–C3": 1.42, "C3–H4": 1.1, "C3–C5": 1.47, "C5–O6": 1.28, "H2–O7": 1.24}, "bader_charge_e": -1.23, "bader_charges_e": {"C1": -0.41, "H2": 0.42, "C3": -0.06, "H4": 0.09, "C5": 0.59, "O6": -1.0, "O7": -0.86}, "work_function_eV": {"clean": 5.43, "with_it": 5.37}, "d_band_centre_of_the_bonded_atoms_when_clean_eV": -1.77, "largest_move_of_a_slab_atom_Å": 0.12, "wavenumbers_cm-1": "1681i 163 193 256 267 303 329 357 418 447 475 549 593 824 942 999 1134 1245 1321 1324 3026", "structure_Å": "C1 0.00 0.00 1.48; H2 0.69 -1.22 1.87; C3 -1.01 0.76 2.13; H4 -1.62 0.37 2.95; C5 -1.28 2.13 1.66; O6 -2.27 2.81 2.11; O7 1.22 -2.27 1.50; Rh(s) -0.28 -1.72 0.09; Rh(s) -1.64 0.61 0.05; Rh(s) 1.18 0.64 0.06; Rh(s) -2.97 3.01 0.09; Rh(s) -0.23 2.94 0.11; Rh(s) 1.11 -4.03 0.05; Rh(s) 2.52 -1.71 0.06"}}, "run_times": ["a search for a fragment's poses with the learned potential PET-MAD (70 atoms): 196 s on 16 vCPUs (AMD EPYC).", "a search for a step's saddles with the learned potential PET-MAD (71 atoms): 1,135 s on 16 vCPUs (AMD EPYC).", "rev-vdW-DF2 search for a saddle and its ends in our DFT code, with the learned potential PET-MAD choosing the steps, 2 runs (71 atoms): 479 to 671 s each on 16 vCPUs (AMD EPYC).", "rev-vdW-DF2 relaxation of a slab in our DFT code (64 atoms): 27 s on 16 vCPUs (AMD EPYC).", "rev-vdW-DF2 single point on a slab in our DFT code, with a search for lower electronic states, 3 runs (64 to 71 atoms): 21 to 279 s each on 16 vCPUs (AMD EPYC).", "r²SCAN+rVV10 single point on a slab in our DFT code, with a search for lower electronic states, 2 runs (64 to 71 atoms): 103 to 128 s each on 16 vCPUs (AMD EPYC).", "optB88-vdW single point on a slab in our DFT code, with a search for lower electronic states, 2 runs (64 to 71 atoms): 43 to 48 s each on 16 vCPUs (AMD EPYC).", "RPBE single point on a slab in our DFT code, with a search for lower electronic states, 2 runs (64 to 71 atoms): 26 to 37 s each on 16 vCPUs (AMD EPYC).", "searches for saddles and their ends with a learned potential, and not DFT (71 atoms): 14 s on one shared H100.", "rev-vdW-DF2 force constants of an adsorbate by finite differences in our DFT code, 2 runs (71 atoms): 208 to 285 s each on 16 vCPUs (AMD EPYC)."]}